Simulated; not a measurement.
{"formula": "Pd9AgAl2", "space_group": "P4/mmm", "property": "optical response and colour of a metal", "method": {"name": "r²SCAN", "program": "dft", "known_error": "In our tests on 21 metals, its reflectance near 633 nm missed the measured one by 4 percentage points in the median, but by 19 to 28 in copper, TiN and AuAl₂, and in an earlier test by 38 in VN."}, "notes": ["The spectrum is that of independent particles, without local fields or spin–orbit coupling. The free electrons' damping isn't calculated, but taken as 0.1 eV. The transitions between bands are smeared by 0.1 eV, and their lifetimes, which would smooth peaks and dips, are left out.", "A reflectance is a flat surface's at normal incidence, and the colour is that of its mirror reflection in daylight. They and ε are means over polarisations. The film is free-standing and has that mean ε, and the sunlight is AM1.5G. The sphere is far smaller than the wavelength, and a value for a range is a mean over photon energy.", "The lowest plasmon is taken as the first energy at which ε₁ rises through zero with an ε₂ under 2, or under 5 if that zero is sharp."], "values": {"unscreened_plasma_energy_of_free_electrons_eV": 4.22, "least_unscreened_plasma_energy_over_polarisations_eV": 4.13, "polarisation_of_plasmon_and_onset": "none, as they are those of the mean ε", "lowest_plasmon_eV": null, "interband_onset_eV": null, "reflectance_percent": {"450 nm": 58, "550 nm": 64, "633 nm": 66, "650 nm": 65}, "permittivity_at_633_nm": {"ε1": -11, "ε2": 22}, "interband_ε2": {"0.5 eV": 121, "0.75 eV": 69, "1 eV": 37, "1.25 eV": 27, "1.5 eV": 25, "2 eV": 20, "3 eV": 9.9, "5 eV": 5.4}, "plasmonic_quality_−ε1/ε2_at_633_nm": 0.49, "colour_CIELAB": {"L*": 84, "a*": -1, "b*": 5, "C*": 5}, "sunlight_absorbed_by_an_opaque_piece_percent": 32, "daylight_through_a_10_nm_film_percent": 24, "width_of_hyperbolic_range_eV": 0.0, "absorption_of_a_small_sphere_in_water_um2_per_um3": {"400 to 700 nm": 18, "700 to 1350 nm": 4.5}, "mean_interband_ε2_from_800_to_2500_nm": 49}, "structure": {"cell": {"a": 3.936, "c": 11.482}, "sites": [["Pd", "1a", 0, 0, 0], ["Pd", "2e", 0, 0.5, 0.5], ["Pd", "2g", 0, 0, 0.3372], ["Pd", "4i", 0, 0.5, 0.1755], ["Ag", "1c", 0.5, 0.5, 0], ["Al", "2h", 0.5, 0.5, 0.3348]], "relaxed_in": "r²SCAN", "starting_structure": "a calculated one from the Alexandria database"}, "ground_state": {"method": "r²SCAN", "program": "dft", "energy_above_hull_meV_per_atom": 47, "magnetic_order": "none"}, "notes_on_the_results": {"notes": ["The free electrons' plasma energy is 4.22 eV (4.3 across c and 4.1 along c). The mean ε₁ first rises through zero at 6.60 eV, but with an ε₂ of 3.4 that is too damped to count as a plasmon. With such a loss a zero counts only if its width is under a fifth of its energy, and this one's width is 5.27 eV. The mean ε has no plasmon up to 24 eV.", "The mean ε₂ of the transitions between bands is already over 1 at 0.3 eV, the lowest energy that is looked at, so no onset is given.", "At 633 nm, depending on the polarisation, it reflects 65% across c and 67% along c, a contrast of 2 points.", "The absorption of a small sphere of it in water has no strong, clear peak between 0.5 and 5 eV, but rises to 86 μm² per μm³ by 5 eV. The sphere's plasmon needs ε₁ near −3.5 and a small ε₂.", "From 6.41 eV to 6.66 eV, ε₁ is negative for one polarisation and positive for another. But to count as hyperbolic it has to be larger in size than ε₂ in both, and no such range is 0.05 eV wide. Within that stretch it comes nearest at 6.55 eV, where ε is −0.19 + 3.3i across c and 0.20 + 3.5i along c."]}, "run_times": {"this_property": ["r²SCAN single point with independent-particle optics (12 atoms, 324 k-points, 162-point k-mesh for the optics, 195 bands, k·p interpolation between the k-points): 5.4 min on 4 vCPUs (Intel Xeon)."]}}